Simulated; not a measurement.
{"formula": "Cs3AlP2", "space_group": "P2_1/c", "property": "surface energy and band edges", "of": {"face": "(0 0 1)", "termination": "Cs, with Cs at 0.65 Å, P at 1.12 Å, Cs at 1.57 Å, P at 2.00 Å, Cs at 2.48 Å, Cs at 3.14 Å and Al at 3.24 Å beneath it as cut"}, "method": {"name": "r²SCAN+rVV10 on a slab, with HSE06 for the band edges that are marked so", "program": "dft", "known_error": "In our tests on ten faces, ionisation energies were on average 0.4 eV off in HSE06 and 0.8 in r²SCAN, and up to 1.1 and 1.7 too low (MgO), and seven faces' affinities 0.3 and 0.4 eV off on average, and up to 0.9 and 1.2; the surface energy is untested."}, "notes": ["The band edges are the crystal's own, and leave out the face's states in the gap.", "The cut parts a slightly buckled plane of atoms, and a face that ends in the whole plane can have very different values.", "The cut breaks 12.5 Cs–P (3.53 to 4.13 Å) bonds per nm², besides 4.2 Cs–Cs (3.77 to 3.91 Å) contacts, for the two new faces together.", "The slab is bare and stoichiometric. A learned potential (PET-OMat) chose its cut and starting positions, from which r²SCAN+rVV10 relaxed it, with its middle held. A reconstruction may have been missed.", "The remaining notes are on the crystal's structure and ground state.", "The gap in r²SCAN+rVV10 is typically 20 to 30% too narrow, by our tests."], "caution": "Some of these results are doubtful; see the notes after them.", "values": {"surface_energy_J_per_m2": 0.33, "ionisation_energy_eV": 1.96, "electron_affinity_eV": 0.57, "ionisation_energy_hse06_eV": 2.21, "electron_affinity_hse06_eV": 0.4, "gap_at_face_eV": 1.05, "empty_surface_states_below_conduction_bottom_eV": 0.34, "tensile_surface_stress_averaged_over_directions_N_per_m": 0.2, "outer_atoms_move_out_from_slab_middle_A": {"Cs": 0.0}}, "structure": {"cell": {"a": 11.157, "b": 8.613, "c": 18.896, "beta": 99.35}, "sites": [["Cs", "4e", 0.0827, 0.0531, 0.2463], ["Cs", "4e", 0.1522, 0.5184, 0.968], ["Cs", "4e", 0.2659, 0.0808, 0.922], ["Cs", "4e", 0.2901, 0.1224, 0.6623], ["Cs", "4e", 0.3593, 0.737, 0.2887], ["Cs", "4e", 0.3783, 0.5639, 0.6134], ["Al", "4e", 0.0445, 0.6131, 0.5539], ["Al", "4e", 0.4647, 0.0528, 0.4274], ["P", "4e", 0.0511, 0.1576, 0.0639], ["P", "4e", 0.1063, 0.7102, 0.1391], ["P", "4e", 0.404, 0.1373, 0.3139], ["P", "4e", 0.4929, 0.7048, 0.9687]], "relaxed_in": "r²SCAN+rVV10", "starting_structure": "a measured one from the Crystallography Open Database", "slab": {"atoms": 96, "thickness_A": 37.3, "surface_cell": {"a": 8.61, "b": 11.16, "gamma": 90.0}}}, "ground_state": {"method": "r²SCAN+rVV10", "program": "dft", "energy_above_hull_meV_per_atom": 1, "magnetic_order": "none"}, "notes_on_the_results": {"notes": ["Relaxing moves Cs atoms by up to 2.8 Å, so the values are of a face that has rearranged, and may no longer end as it was cut.", "The lowest of the face's empty states lies only 0.91 eV under the vacuum level, and so may reach well outside the face.", "The remaining notes are on the crystal's structure and ground state.", "Learned potentials relaxed some other structures of this formula and put them higher, and DFT didn't calculate them, so one may still be lower."]}, "run_times": {"this_property": ["The learned potential PET-OMat, first guess at the structure, which DFT may not use (48 atoms): 13 s on 4 vCPUs (AMD EPYC).", "The learned potential PET-OMat, screening and relaxations of candidate slabs, 4 runs: from 2.0 min (at most 128 atoms, 1 face) to 15 min (at most 128 atoms, 13 faces) on 16 vCPUs, summing to 24 min.", "r²SCAN+rVV10 relaxation in a fixed cell, 8 runs (cell with vacuum): from 41 s (48 atoms, 2 k-points, 5 steps) to 5.0 min (96 atoms, 6 k-points, 9 steps) on 16 vCPUs, summing to 18 min.", "r²SCAN+rVV10 single point, 18 runs: from 11 s (48 atoms, 2 k-points, cell with vacuum) to 2.4 min (96 atoms, 8 k-points, cell with vacuum) on 16 vCPUs, summing to 18 min.", "r²SCAN+rVV10 single point with band energies, 6 runs: from 16 s (48 atoms, 4 k-points, bands at 1 k-point) to 3.2 min (96 atoms, 12 k-points, bands at 14 k-points, cell with vacuum) on 16 vCPUs, summing to 13 min.", "HSE06 single point with band energies (48 atoms, 4 k-points, bands at 1 k-point): 64 s on 32 vCPUs (Intel Xeon).", "HSE06 single point, 4 runs (48 atoms, cell with vacuum): from 77 s (2 k-points) to 2.7 min (4 k-points) on 16 vCPUs, summing to 7.3 min.", "Together these used 22 vCPU-hours.", "These runs were for 4 cuts of its faces together."]}}